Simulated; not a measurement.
{"material": "amorphous SiO₂/largely crystalline HfO₂ with an oxide layer of 50% La and 50% Lu, at 10.9×10¹⁴ cations/cm²", "family": "thinner and thicker dipole layers between amorphous silica and largely crystalline hafnia", "design": {"dopant": "La", "codopant": "Lu", "share": 50, "cations": 12}, "added_cations_1e14_per_cm2": {"La": 5.44, "Lu": 5.44}, "method": "Learned potentials made this structure. NEP89 quenched the two films, and PET-MAD relaxed them, and then, with every mass set to 25 u, melted the middle of the stack at 5000 K, held it at 3200 K for 4.5 ps, cooled it to 1400 K in 9 ps and then to 100 K, and relaxed it. r²SCAN at 500 eV (PAW, Γ point, dipole correction) then relaxed it for up to 12 steps, towards 0.12 eV/Å. Atoms tagged 0 stayed where the potentials put them, and those tagged 2 moved as one body. The undoped stacks' and crystalline oxides' values were calculated beforehand in the DFT code, with the same PAW files. A threshold shift is the vacuum step of a blank, which is the same stack with a layer of HfO₂, less this stack's. The blank's layer has as many cations as this one. What HSE06 adds to the blank is taken from a blank with eight. No cell was tested for whether bonds still join the silica to the hafnia.", "check_against_measurements": "At this dose the method failed its check. With La, Al and Y, mean shifts from the blank were 0.37 V off, where predicting no shift gives 0.29, though the three came out in the measured order. From the stack with no layer, which wasn't the check's zero, they were 0.20 V off. The measured values were interpolated or scaled from other doses, and the other elements and quantities are unchecked at this one. Measured with La alone, in other stacks: −55 mV for each 10¹⁴/cm² (Suarez-Segovia et al., IEEE Electron Device Letters), and −0.35 V from a cap of unknown dose (Sato et al., VLSI Symposium 2008). No measured shift was compared for Lu.", "limits": "There is no silicon channel, gate metal or fixed charge, and the layer was put at the interface by hand. The potentials have no explicit long-range electrostatics. PET-MAD's energies favour large dipoles more than r²SCAN's do, so it probably exaggerates differences between layers. The slab's free faces can set its gap. The melt's height is fixed by an assumed volume for each oxide, which the added thickness mostly repeats.", "note": "This is one small glass. Its step scatters from glass to glass by 0.6 to 1.2 V, depending on the layer, so only the mean of many is a prediction. A state's shares are as the DFT code divides it among the atoms, and another division would give other shares.", "zero_of_the_shifts": "The blank only adds HfO₂ to HfO₂, which should shift nothing, yet its vacuum step lies 0.41 ± 0.05 V from that of the stack with no layer, for an unknown cause. So the zero of these shifts is unsure by about that much, and those from the blank were mostly more negative than the measured ones.", "threshold_shift_of_all_cells_V": {"mean": -0.626, "standard_error": 0.07, "cells": 127, "mean_from_the_stack_with_no_layer": -0.213}, "r2SCAN": {"vacuum_step_hafnia_less_silica_eV": -1.419, "slab_gap_eV": 4.166, "highest_filled_state_shares": {"Si": 0.0, "O": 0.92, "Hf": 0.02, "Lu": 0.04, "La": 0.03}, "lowest_empty_state_shares": {"Si": 0.05, "O": 0.54, "Hf": 0.03, "Lu": 0.22, "La": 0.15}, "threshold_shift_V": -0.657, "largest_force_left_eV_per_angstrom": 0.103, "dopants": {"La": {"effective_coordination_number": 5.32, "oxygen_bond_angstrom": 2.423, "share_of_its_oxygens_on_Si": 0.24, "share_of_its_oxygens_on_Hf": 0.76}, "Lu": {"effective_coordination_number": 4.72, "oxygen_bond_angstrom": 2.188, "share_of_its_oxygens_on_Si": 0.83, "share_of_its_oxygens_on_Hf": 0.13}}, "Si_O_Si_bridges": 37, "oxygens_on_one_Si": 22, "O_O_bonds": 0}, "structure_from_the_learned_potentials": {"cell_angstrom": [10.5, 10.5, 31.0], "elements": "Si Si Si O O Si O Si O O O O O Si O Si O Si O O O Si O O Si O O O O O Si Si Si O Si Si O Si O O O O Si O Si O O O O O Si Si O O O Si Si O O O Si O O Si O O O O O O O O Hf O O O Hf O O O O O O O O O O O Hf Hf O O O O Hf O Hf Hf Hf Hf Hf O O O O Hf O Hf O Hf Hf O O O O Hf O O Hf O Hf Hf Hf O O Hf Hf O Hf Hf O O O O Hf O O O O O O O O O O O Lu O O O Lu O O La La O O La O O O O Lu La Lu O Lu O O O Lu La O La", "tags": "100000100111101010100010000011111100110000011010001111111110111101101000122212212212222111111221112121211212122211211122211221112212212111221221111111111111111111111111111111", "positions_angstrom": [[4.756, 5.324, 11.763], [4.351, 6.326, 8.944], [2.448, 8.462, 8.095], [2.838, 4.144, 6.255], [7.627, 9.33, 5.397], [5.653, 1.527, 7.844], [6.687, 2.34, 15.238], [7.677, 0.293, 6.091], [6.146, 0.677, 6.525], [3.567, 8.343, 18.47], [6.927, 8.06, 12.42], [3.997, 6.121, 10.542], [4.208, 8.493, 13.672], [7.079, 5.138, 6.197], [2.893, 1.205, 10.291], [1.261, 4.443, 6.505], [9.58, 3.483, 16.668], [0.442, 7.311, 6.446], [5.197, 0.68, 9.134], [1.574, 8.473, 6.711], [0.241, 3.421, 5.703], [9.214, 2.897, 6.02], [7.648, 7.845, 15.23], [8.537, 1.519, 5.361], [8.112, 7.9, 6.027], [5.745, 7.101, 8.785], [7.882, 7.853, 7.648], [10.353, 6.924, 7.896], [0.515, 6.333, 10.344], [10.224, 0.559, 12.049], [0.664, 7.997, 10.634], [9.283, 10.455, 10.813], [7.523, 6.717, 11.626], [9.41, 4.658, 9.546], [7.291, 6.694, 8.637], [4.309, 4.074, 6.933], [7.989, 10.08, 13.842], [7.032, 9.727, 12.573], [3.362, 9.729, 8.443], [4.557, 2.524, 7.246], [8.149, 4.062, 5.636], [8.451, 0.153, 7.509], [8.473, 1.536, 8.378], [9.827, 8.973, 10.512], [3.837, 0.044, 9.761], [7.405, 5.312, 7.789], [1.518, 8.467, 9.39], [3.285, 7.091, 8.009], [7.002, 2.208, 8.447], [9.685, 7.836, 5.593], [4.142, 9.704, 12.634], [5.676, 5.987, 18.058], [7.969, 6.939, 10.082], [4.559, 3.708, 11.802], [7.743, 10.306, 11.263], [10.258, 2.035, 12.934], [2.999, 3.374, 15.604], [9.257, 1.152, 9.744], [2.912, 0.228, 13.02], [4.376, 4.826, 8.368], [8.669, 9.075, 14.972], [6.371, 5.592, 11.538], [8.866, 10.024, 16.262], [0.039, 5.582, 8.874], [0.984, 4.418, 8.124], [4.119, 9.476, 10.995], [3.248, 2.986, 14.074], [9.368, 2.627, 7.618], [1.262, 8.268, 12.074], [7.318, 6.586, 5.463], [1.026, 5.926, 5.867], [5.529, 4.662, 6.008], [8.754, 1.003, 19.26], [3.724, 6.412, 23.817], [6.212, 1.166, 25.576], [3.724, 9.912, 23.818], [6.519, 2.858, 21.46], [6.254, 6.412, 23.619], [1.007, 6.408, 23.64], [5.443, 3.017, 19.82], [6.211, 4.663, 25.573], [3.412, 1.158, 25.637], [9.903, 9.835, 19.835], [8.651, 8.16, 25.639], [0.966, 4.659, 25.596], [6.211, 8.168, 25.569], [8.981, 2.905, 23.825], [5.068, 9.758, 20.023], [0.66, 9.706, 21.432], [6.43, 9.927, 21.478], [7.372, 7.941, 21.527], [10.275, 5.076, 21.917], [4.492, 3.907, 15.996], [6.253, 9.919, 23.615], [2.263, 6.409, 25.22], [6.8, 5.323, 14.597], [0.979, 3.095, 17.548], [8.798, 6.474, 21.451], [10.099, 1.157, 24.119], [8.901, 4.689, 18.357], [7.504, 9.91, 25.204], [2.218, 10.148, 20.228], [1.008, 9.91, 23.639], [2.5, 2.976, 19.172], [4.951, 8.279, 22.008], [2.263, 2.908, 25.219], [6.88, 4.915, 17.81], [10.096, 4.657, 24.122], [7.605, 1.053, 20.984], [7.504, 6.41, 25.206], [2.263, 9.909, 25.22], [8.98, 9.908, 23.823], [10.164, 7.954, 22.007], [9.588, 6.206, 17.024], [6.256, 2.908, 23.617], [1.6, 6.356, 21.621], [0.045, 1.348, 14.366], [8.812, 3.079, 19.766], [7.504, 2.906, 25.206], [3.411, 8.159, 25.636], [4.842, 4.662, 24.1], [3.779, 4.219, 20.102], [5.767, 6.435, 21.432], [1.008, 2.903, 23.637], [3.727, 2.91, 23.821], [5.597, 9.019, 18.182], [3.461, 8.507, 20.508], [0.459, 4.562, 18.768], [4.841, 8.163, 24.098], [4.844, 1.162, 24.099], [0.167, 1.438, 18.356], [0.967, 8.161, 25.597], [8.65, 4.656, 25.637], [6.002, 6.922, 19.383], [10.097, 8.159, 24.122], [1.312, 7.169, 19.82], [10.425, 1.012, 21.962], [7.743, 1.628, 17.696], [0.968, 1.161, 25.596], [8.654, 1.156, 25.638], [4.996, 4.482, 21.909], [8.981, 6.409, 23.827], [3.41, 4.661, 25.634], [5.511, 7.168, 16.898], [5.342, 1.195, 22.022], [0.888, 2.967, 12.166], [9.883, 4.539, 11.509], [2.281, 4.458, 21.437], [10.074, 8.474, 14.457], [7.362, 5.033, 21.452], [2.942, 2.288, 12.049], [5.623, 10.459, 12.801], [9.0, 3.046, 12.893], [1.946, 6.57, 17.73], [2.283, 10.409, 17.882], [4.502, 5.747, 13.305], [8.939, 6.363, 19.523], [0.584, 3.003, 20.958], [2.211, 8.266, 22.044], [1.078, 8.626, 17.23], [3.734, 6.4, 20.736], [8.809, 6.13, 12.425], [0.966, 9.747, 13.467], [8.915, 5.733, 14.928], [5.503, 3.718, 14.102], [4.806, 0.031, 17.264], [5.595, 7.129, 14.607], [1.867, 4.444, 16.124], [4.242, 5.236, 18.364], [2.555, 2.066, 16.531], [8.606, 1.672, 15.739], [9.365, 8.312, 18.109], [7.411, 9.662, 18.833], [5.582, 2.3, 17.378]]}, "structure_after_r2SCAN": {"cell_angstrom": [10.5, 10.5, 31.0], "elements": "Si Si Si O O Si O Si O O O O O Si O Si O Si O O O Si O O Si O O O O O Si Si Si O Si Si O Si O O O O Si O Si O O O O O Si Si O O O Si Si O O O Si O O Si O O O O O O O O Hf O O O Hf O O O O O O O O O O O Hf Hf O O O O Hf O Hf Hf Hf Hf Hf O O O O Hf O Hf O Hf Hf O O O O Hf O O Hf O Hf Hf Hf O O Hf Hf O Hf Hf O O O O Hf O O O O O O O O O O O Lu O O O Lu O O La La O O La O O O O Lu La Lu O Lu O O O Lu La O La", "tags": "100000100111101010100010000011111100110000011010001111111110111101101000122212212212222111111221112121211212122211211122211221112212212111221221111111111111111111111111111111", "positions_angstrom": [[4.654, 5.366, 11.736], [4.351, 6.326, 8.944], [2.448, 8.462, 8.095], [2.838, 4.144, 6.255], [7.627, 9.33, 5.397], [5.653, 1.527, 7.844], [6.44, 2.4, 15.173], [7.677, 0.293, 6.091], [6.146, 0.677, 6.525], [3.241, 8.48, 18.41], [6.809, 8.059, 12.387], [3.914, 6.153, 10.511], [4.039, 8.586, 13.69], [7.079, 5.138, 6.197], [2.871, 1.25, 10.237], [1.261, 4.443, 6.505], [9.311, 3.649, 16.552], [0.442, 7.311, 6.446], [5.191, 0.684, 9.136], [1.574, 8.473, 6.711], [0.241, 3.421, 5.703], [9.214, 2.897, 6.02], [7.468, 7.949, 15.238], [8.537, 1.519, 5.361], [8.112, 7.9, 6.027], [5.745, 7.101, 8.785], [7.882, 7.853, 7.648], [10.353, 6.924, 7.896], [0.484, 6.326, 10.347], [10.107, 0.491, 12.048], [0.632, 7.993, 10.618], [9.217, 10.407, 10.771], [7.428, 6.715, 11.617], [9.374, 4.669, 9.493], [7.291, 6.694, 8.637], [4.309, 4.074, 6.933], [7.855, 10.12, 13.746], [6.921, 9.732, 12.48], [3.362, 9.729, 8.443], [4.557, 2.524, 7.246], [8.149, 4.062, 5.636], [8.451, 0.153, 7.509], [8.473, 1.536, 8.378], [9.788, 8.947, 10.434], [3.81, 0.07, 9.745], [7.405, 5.312, 7.789], [1.519, 8.454, 9.394], [3.285, 7.091, 8.009], [7.002, 2.208, 8.447], [9.685, 7.836, 5.593], [4.026, 9.761, 12.609], [5.358, 6.099, 18.002], [7.938, 6.936, 10.094], [4.46, 3.75, 11.803], [7.658, 10.241, 11.155], [10.108, 1.984, 12.892], [2.751, 3.525, 15.539], [9.238, 1.151, 9.75], [2.807, 0.308, 12.976], [4.376, 4.826, 8.368], [8.502, 9.156, 14.915], [6.274, 5.597, 11.5], [8.683, 10.144, 16.175], [0.037, 5.582, 8.872], [0.984, 4.418, 8.124], [4.011, 9.492, 10.982], [2.981, 3.126, 14.01], [9.368, 2.627, 7.618], [1.172, 8.295, 12.078], [7.318, 6.586, 5.463], [1.026, 5.926, 5.867], [5.529, 4.662, 6.008], [8.428, 1.138, 19.2], [3.329, 6.552, 23.751], [5.817, 1.306, 25.51], [3.33, 10.052, 23.753], [6.147, 2.988, 21.395], [5.859, 6.553, 23.553], [0.612, 6.548, 23.574], [5.093, 3.158, 19.747], [5.816, 4.804, 25.508], [3.017, 1.298, 25.571], [9.574, 9.979, 19.758], [8.256, 8.3, 25.574], [0.571, 4.799, 25.53], [5.816, 8.309, 25.503], [8.586, 3.045, 23.759], [4.755, 9.866, 19.955], [0.301, 9.84, 21.37], [6.065, 10.068, 21.439], [6.996, 8.083, 21.47], [9.898, 5.223, 21.845], [4.253, 4.046, 15.922], [5.858, 10.059, 23.549], [1.868, 6.55, 25.154], [6.658, 5.401, 14.567], [0.704, 3.242, 17.483], [8.416, 6.611, 21.375], [9.704, 1.297, 24.054], [8.602, 4.809, 18.312], [7.109, 10.05, 25.138], [1.871, 10.285, 20.175], [0.613, 10.05, 23.573], [2.168, 3.097, 19.125], [4.576, 8.42, 21.951], [1.868, 3.048, 25.153], [6.576, 5.042, 17.758], [9.701, 4.797, 24.056], [7.214, 1.181, 20.885], [7.109, 6.55, 25.14], [1.868, 10.05, 25.154], [8.586, 10.048, 23.757], [9.786, 8.096, 21.94], [9.413, 6.343, 17.016], [5.861, 3.048, 23.551], [1.214, 6.504, 21.552], [-0.082, 1.348, 14.34], [8.468, 3.219, 19.717], [7.109, 3.047, 25.14], [3.016, 8.3, 25.57], [4.448, 4.802, 24.034], [3.426, 4.36, 20.041], [5.392, 6.577, 21.371], [0.613, 3.044, 23.572], [3.332, 3.051, 23.755], [5.275, 9.138, 18.118], [3.109, 8.656, 20.446], [0.134, 4.656, 18.734], [4.446, 8.303, 24.032], [4.449, 1.302, 24.034], [-0.154, 1.606, 18.268], [0.572, 8.301, 25.531], [8.255, 4.797, 25.572], [5.656, 7.038, 19.327], [9.702, 8.3, 24.056], [0.913, 7.3, 19.741], [10.041, 1.144, 21.885], [7.477, 1.769, 17.607], [0.573, 1.301, 25.531], [8.259, 1.296, 25.572], [4.621, 4.613, 21.838], [8.586, 6.549, 23.762], [3.015, 4.801, 25.569], [5.212, 7.274, 16.836], [4.958, 1.334, 21.954], [0.72, 2.92, 12.099], [9.733, 4.494, 11.477], [1.927, 4.614, 21.379], [9.885, 8.499, 14.402], [6.99, 5.172, 21.415], [2.804, 2.342, 12.002], [5.522, 10.478, 12.726], [8.83, 2.968, 12.833], [1.635, 6.736, 17.654], [1.995, 10.565, 17.818], [4.375, 5.85, 13.244], [8.548, 6.479, 19.45], [0.242, 3.143, 20.892], [1.841, 8.401, 21.976], [0.809, 8.794, 17.098], [3.364, 6.546, 20.655], [8.697, 6.106, 12.424], [0.873, 9.747, 13.511], [8.79, 5.811, 14.93], [5.328, 3.813, 14.064], [4.483, 0.172, 17.242], [5.456, 7.204, 14.589], [1.602, 4.596, 16.037], [3.922, 5.356, 18.298], [2.321, 2.233, 16.492], [8.375, 1.788, 15.672], [9.069, 8.449, 18.05], [7.098, 9.786, 18.684], [5.298, 2.424, 17.325]]}, "run_times": ["melt and quench of 2 cells with the learned potential PET-MAD, 64 runs (174 atoms): 2,757 to 5,370 s each on 4 vCPUs (AMD EPYC, Intel Xeon).", "r²SCAN relaxation, 128 runs (174 atoms): 119 to 1,285 s each on 16 vCPUs (AMD EPYC, Intel Xeon).", "HSE06 single point, 3 runs (174 atoms): 583 to 1,109 s each on 16 vCPUs (AMD EPYC, Intel Xeon)."]}